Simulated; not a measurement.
{"formula": "LaRhAl6", "space_group": "P4/mmm", "property": "optical response and colour of a metal", "method": {"name": "r²SCAN", "program": "dft", "known_error": "In our tests on 21 metals, its reflectance near 633 nm missed the measured one by 4 percentage points in the median, but by 19 to 28 in copper, TiN and AuAl₂, and in an earlier test by 38 in VN."}, "notes": ["The spectrum is that of independent particles, without local fields or spin–orbit coupling. The free electrons' damping isn't calculated, but taken as 0.1 eV. The transitions between bands are smeared by 0.1 eV, and their lifetimes, which would smooth peaks and dips, are left out.", "A reflectance is a flat surface's at normal incidence, and the colour is that of its mirror reflection in daylight. They and ε are means over polarisations. The film is free-standing and has that mean ε, and the sunlight is AM1.5G. The sphere is far smaller than the wavelength, and a value for a range is a mean over photon energy. The dip is the lowest clear local minimum from 390 to 750 nm, and its place is only rough.", "r²SCAN misplaces the f levels of La, so the transitions from or to them are unreliable.", "The lowest plasmon is taken as the first energy at which ε₁ rises through zero with an ε₂ under 2, or under 5 if that zero is sharp. The strongest peak of energy loss can lie far higher. Over 8 eV ε₁ often grazes zero, so the plasmon can be many eV wide, and another zero could have counted. Its energy hasn't been tested against measurement."], "values": {"unscreened_plasma_energy_of_free_electrons_eV": 4.53, "least_unscreened_plasma_energy_over_polarisations_eV": 3.86, "polarisation_of_plasmon_and_onset": "across c", "lowest_plasmon_eV": 14.73, "interband_onset_eV": null, "reflectance_percent": {"450 nm": 54, "550 nm": 55, "633 nm": 57, "650 nm": 57}, "permittivity_at_633_nm": {"ε1": -2.2, "ε2": 21}, "dip_in_reflectance": {"wavelength_nm": 480, "reflectance_percent": 53}, "interband_ε2": {"0.5 eV": 57, "0.75 eV": 53, "1 eV": 36, "1.25 eV": 26, "1.5 eV": 25, "2 eV": 21, "3 eV": 17, "5 eV": 7.8}, "plasmonic_quality_−ε1/ε2_at_633_nm": 0.1, "colour_CIELAB": {"L*": 79, "a*": 1, "b*": 1, "C*": 1}, "sunlight_absorbed_by_an_opaque_piece_percent": 39, "daylight_through_a_10_nm_film_percent": 22, "width_of_hyperbolic_range_eV": 0.0, "absorption_of_a_small_sphere_in_water_um2_per_um3": {"400 to 700 nm": 14, "700 to 1350 nm": 5.2}, "mean_interband_ε2_from_800_to_2500_nm": 38}, "structure": {"cell": {"a": 4.282, "c": 8.408}, "sites": [["La", "1a", 0, 0, 0], ["Rh", "1b", 0, 0, 0.5], ["Al", "2h", 0.5, 0.5, 0.1492], ["Al", "4i", 0, 0.5, 0.3387]], "relaxed_in": "r²SCAN", "starting_structure": "a calculated one from the Open Quantum Materials Database"}, "ground_state": {"method": "r²SCAN", "program": "dft", "energy_above_hull_meV_per_atom": 17, "magnetic_order": "none"}, "notes_on_the_results": {"notes": ["The free electrons' plasma energy is 4.53 eV (4.8 across c and 3.9 along c). The plasmon is given for light polarised across c, where the crystal conducts best. With the transitions between bands, the lowest plasmon lies at 14.73 eV, where that polarisation's ε₁ rises through zero and ε₂, with the free electrons' part, is 0.32.", "For light polarised across c, the ε₂ of the transitions between bands is already over 1 at 0.3 eV, the lowest energy that is looked at, so no onset is given. A clear window, in which it stays under 1 just above the plasmon, is looked for only where the plasmon lies under 5 eV.", "At 633 nm, depending on the polarisation, it reflects 56% across c and 58% along c, a contrast of 2 points.", "The absorption of a small sphere of it in water has no strong, clear peak between 0.5 and 5 eV, but rises to 68 μm² per μm³ by 5 eV. The sphere's plasmon needs ε₁ near −3.5 and a small ε₂.", "From 2.76 eV to 2.94 eV, ε₁ is negative for one polarisation and positive for another, and that is the widest of several such stretches. But to count as hyperbolic it has to be larger in size than ε₂ in both, and no such range is 0.05 eV wide. Within that stretch it comes nearest at 2.84 eV, where ε is −4.7 + 19i across c and 0.49 + 15i along c."]}, "run_times": {"this_property": ["r²SCAN single point with independent-particle optics (8 atoms, 384 k-points, 192-point k-mesh for the optics, 86 bands, k·p interpolation between the k-points): 44 s on 4 vCPUs (AMD EPYC)."]}}